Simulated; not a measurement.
{"formula": "BaSr3As3", "space_group": "P2_13", "property": "orbital make-up of the electronic states", "method": {"name": "r²SCAN+rVV10, with Löwdin's projections of the states", "program": "our DFT code", "known_error": "In our tests on 61 crystals, our DFT code and VASP agreed within 0.05 eV on a centre and 1 point on a share nine times in ten, but another choice of orbitals often changes a share by 10 to 60% of itself, and typically moves a centre by 0.1 eV, or by 0.3 for an early metal's d and 0.7 for a metal's p."}, "notes": ["Our DFT code projects the states on free atoms' orbitals, made orthogonal by Löwdin's method, and our own script averages over energy, so counts and shares are approximate.", "A shell's centre is the mean energy of the middle 80% of its filled states, over all its element's atoms, and its marks are the means around their 10% and 90% points. Its count includes its share of the bonds, so a formally empty shell has one too.", "Energies are from the Fermi level, and states are counted down to −17 eV. A shell may have gaps between its marks, so its centre is a mean and needn't be a level. Weight in a distant band can pull a mark far out, and the centre too.", "Densities of states are of both spins, and are converged to about 5%, except beside narrow peaks and in dips. Those at the Fermi level are averaged over about 0.1 eV, so beside a steep edge they take in its tail.", "The rest of the states lies in shells that aren't named, such as most elements' outer s, or in no orbital, as between the atoms. Most metals' empty p shells aren't projected on, so their neighbours' counts and shares take in part of that weight.", "The empty d shells of Ba and Sr are projected on for the shares, and not for the counts.", "The d shells of Ba and Sr are wide enough to take in part of the neighbours' states, so their weight at the Fermi level can be too high.", "These states are calculated without spin–orbit coupling, which would split Ba 5p."], "structure": {"cell": {"a": 9.545}, "sites": [["Ba", "4a", 0.3214, 0.3214, 0.3214], ["Sr", "4a", 0.0697, 0.0697, 0.0697], ["Sr", "4a", 0.5699, 0.5699, 0.5699], ["Sr", "4a", 0.8203, 0.8203, 0.8203], ["As", "12b", 0.0043, 0.7501, 0.1311]], "relaxed_in": "r²SCAN+rVV10", "starting_structure": "a calculated one from the Alexandria database"}, "values": {"filled_shells": {"Ba 5p": {"electrons_per_atom": 6.0, "centre_eV": -12.71, "lower_mark_eV": -12.8, "upper_mark_eV": -12.0}, "As 4s": {"electrons_per_atom": 1.8, "centre_eV": -8.98, "lower_mark_eV": -9.3, "upper_mark_eV": -8.8}, "As 4p": {"electrons_per_atom": 4.8, "centre_eV": -0.89, "lower_mark_eV": -1.9, "upper_mark_eV": -0.2}}, "states_at_the_fermi_level_per_eV_per_atom": 0.99, "mean_states_per_eV_per_atom_in_ranges_from_the_fermi_level": {"−1.5 to 0 eV": 1.24, "−0.3 to 0 eV": 1.21, "0 to 0.3 eV": 0.46, "0 to 1.5 eV": 0.099}, "shares_at_the_fermi_level_percent": {"As 4p": 77, "Sr 4d": 15, "Ba 5d": 4, "the rest": 4}, "states_at_the_fermi_level_per_eV_per_atom_of_its_element": {"Ba 5d": 0.28, "Sr 4d": 0.34, "As 4s": 0.008, "As 4p": 1.79}}, "ground_state": {"method": "r²SCAN+rVV10", "program": "our DFT code", "energy_above_hull_meV_per_atom": 60, "magnetic_order": "none"}, "notes_on_the_results": {"notes": ["Within 1.5 eV of the Fermi level the density of states, per eV and atom and averaged over about 0.1 eV, is highest (1.70) at −0.95 eV. It stays above half of that from −1.18 to +0.03 eV. Within 1.5 eV of the Fermi level it is lowest (0.000) at +1.35 eV.", "The remaining notes are on the crystal's structure and ground state.", "The ground state's Fermi level lies about 0.5 eV below a gap of about 1.8 eV, with 4 holes between them for every 28 atoms."]}, "run_times": {"this_property": ["Our DFT code, r²SCAN+rVV10 single point with density of states, 2 runs (28 atoms, 4×4×4 k-mesh, 7×7×7 k-mesh for the density of states): 2.2 to 3.0 min each on 16 vCPUs (Intel Xeon).", "Of these, the runs added for the analysis of the shells (methods run: r²SCAN+rVV10) used 36 vCPU-minutes.", "Of these, the runs added for the analysis of the Fermi level (methods run: r²SCAN+rVV10) used 48 vCPU-minutes.", "A calculation may also rest on runs that weren't added for it."]}}